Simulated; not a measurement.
{"formula": "Ca3TeO6", "space_group": "P2_1/c", "property": "point defect", "of": {"defect": "O vacancy", "site": ["O", "4e", 0.1689, 0.1784, 0.4505]}, "method": {"name": "DD-RSH-CAM supercell at one k-point, with the atoms held where r²SCAN left them after a search in PBEsol, and corrected for its size", "program": "VASP 6.6.1, with our DFT code for the band gap and the permittivities, and pydefect 0.10.1 for the correction", "known_error": "Seven anion vacancies' levels were 0.2 eV from measured ones on average."}, "notes": ["Charges from +2 to 0 were calculated, in a supercell of 80 atoms whose images lie 11.1 Å apart. There, at one mean-value k-point, away from Γ, VASP relaxed nine defect structures with PBEsol, and then, with r²SCAN, the best at each charge that the defect held. A relaxation stops, often at its first step in the second functional, once it is predicted to gain under 4 meV more in the first or 8 meV in the second, and that gain is counted. One that runs out of steps may have up to 50 meV left. The size correction (after Kumagai and Oba) uses a static permittivity of 11.5 to 17.8 by axis. Of three sites it is on the one that is lowest at a charge of +2, by 0.15 and 0.23 eV in PBEsol. Its other charges were started only there, and on another site its levels may differ.", "VASP then ran DD-RSH-CAM on three of the defect's structures and on the perfect cell, with the atoms held. Those are the states that were stable in r²SCAN or might become so, and the hybrid hasn't tested any other charge. The valence-band top is the perfect cell's highest level, moved by r²SCAN's step from its k-point to the true top, and the gap of 7.3 eV is DD-RSH-CAM's by our DFT code. These values leave out spin–orbit coupling, which hardly changes the ground state's gap. DD-RSH-CAM's share of exact exchange falls from 100% at short range to 29% at long range, which is the inverse of the crystal's electronic permittivity, and is half way between at 0.3 Å.", "Only the nearest neighbours are listed, so longer bonds may be left out.", "In our tests on nine oxides of Zn, Cd or main-group metals, DD-RSH-CAM's gap was always wider than the measured one, by 0.7 eV on average. So this gap may be too wide, and levels may lie nearer one edge or both than is given.", "The remaining notes are on the crystal's structure and ground state.", "The gap in r²SCAN is typically 20 to 30% too narrow, by our tests."], "caution": "Some of these results are doubtful; see the notes after them.", "structure": {"cell": {"a": 5.566, "b": 5.812, "c": 9.742, "beta": 124.55}, "sites": [["Ca", "2a", 0, 0, 0], ["Ca", "4e", 0.2288, 0.0549, 0.745], ["Te", "2d", 0.5, 0, 0.5], ["O", "4e", 0.1689, 0.1784, 0.4505], ["O", "4e", 0.26, 0.7258, 0.43], ["O", "4e", 0.3885, 0.0542, 0.2752]], "relaxed_in": "r²SCAN", "starting_structure": "a calculated one from the Materials Project"}, "values": {"host_band_gap_eV": 7.28, "stable_charges": [2, 0], "further_charges_may_be_stable": true, "transition_levels": [{"charges": "+2/0", "above_valence_band_eV": 3.81, "below_conduction_band_eV": 3.47}]}, "ground_state": {"method": "r²SCAN", "program": "our DFT code", "energy_above_hull_meV_per_atom": 0, "magnetic_order": "none"}, "notes_on_the_results": {"notes": ["As the Fermi level rises through the gap, the defect's charge goes from +2 to 0. (+2/0) lies 3.81 eV above the valence-band top and 3.47 eV below the conduction-band bottom. It takes more than one electron at once, but there the charge +1 lies 0.05 eV higher, so near that a negative U isn't shown. No negative state was found to be stable in the gap.", "Counting from the valence-band top, the study from r²SCAN's energies, in HSE06's gap of 5.5 eV, has (+2/0) at 2.44 eV. That puts (+2/0) 3.02 eV below HSE06's conduction-band bottom.", "At a charge of +2, one O atom nearby moves 1.5 Å, to lie between two empty sites, and then has 1 Te at 1.89 Å and 3 Ca at 2.45 to 2.54 Å. At a charge of 0, its nearest Te (at first 1.92 Å away) moves about 0.2 Å inwards, and its nearest Ca (at first 2.26 Å away) moves about 0.05 Å outwards.", "At a charge of 0, DD-RSH-CAM leaves a force of 1.5 eV/Å, net of any in the perfect cell, on an atom, so that state might gain up to some tenths of an eV by relaxing.", "No run was made at a negative charge, since the search stops where PBEsol shows no level of the defect's own for more electrons, so such a state isn't ruled out.", "Another form of this crystal is 2 meV per atom lower, so this one may be unstable to a distortion that this supercell can't hold."]}, "run_times": {"this_property": ["Our DFT code, r²SCAN DFPT permittivity and Born charges with their ground state (20 atoms, 36 k-points, further k-points of its own for the field's response): 10 s on 16 vCPUs (AMD EPYC).", "Our DFT code, RPA@r²SCAN dielectric matrix at one q-point with its ground state (20 atoms, 2 k-points, 1,083 empty bands, 150 eV screening cutoff): 22 s on 16 vCPUs (AMD EPYC).", "Our DFT code, DD-RSH-CAM single point (20 atoms, 24 k-points): 63 s on 16 vCPUs (AMD EPYC).", "Our DFT code, DD-RSH-CAM's screened stand-in single point with band energies (20 atoms, 24 k-points, bands at 5 k-points): 2.1 min on 16 vCPUs (AMD EPYC).", "Our DFT code, r²SCAN single point (20 atoms, 36 k-points): 16 s on 4 vCPUs (AMD EPYC).", "Our DFT code, HSE06 single point with band energies (20 atoms, 24 k-points, bands at 5 k-points): 96 s on 16 vCPUs (AMD EPYC).", "Our DFT code, r²SCAN single point with band energies (20 atoms, 72 k-points, bands at 4 k-points): 18 s on 4 vCPUs (AMD EPYC).", "Our DFT code, r²SCAN DFPT Γ-point phonons, permittivity and Born charges with their ground state (20 atoms, 36 k-points, further k-points of its own for the field's response): 42 s on 16 vCPUs (AMD EPYC).", "pydefect, finite-size charge corrections, 10 runs: 2 to 3 s each on 4 vCPUs, summing to 22 s.", "Its runs, timed or not, include those on the perfect crystal, and the semilocal search for the defect's structures."]}}